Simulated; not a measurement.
{"material": "amorphous Zn₅₄Sn₄₆ oxide", "family": "amorphous oxide semiconductors", "design": {"base": "Zn", "second": "Sn", "second_percent": 46, "third": null, "third_percent": 0, "fourth": null, "fourth_percent": 0}, "nominal_atomic_percent": {"O": 59.35, "Sn": 18.7, "Zn": 21.95}, "method": "One cell of this glass, which learned potentials quenched from the melt and DFT then relaxed. One cell's values scatter about the glass's. Springs kept the hot anions from pairing. So fast a quench leaves more disorder than a real glass has, and the composition may really crystallise or unmix. VASP then calculated the cells in r²SCAN+rVV10 at one k-point, without spin. A cell counts as relaxed if no force is over 0.15 eV/Å. A learned potential proposes how the ions follow a strain or a field, and directions in which it slides are pinned. That can leave one cell's modulus a fifth too high. The moduli are Voigt's averages, an upper bound. Neighbours are counted within 1.32 times the cation's usual distance to its three nearest anions, and their means are over the cations. The mean bond length averages each kind of bond's median. The formation energy is from the elements' crystals and molecules, whose runs had their own cutoff and k-meshes, with no correction. The electrons' responses are plain r²SCAN's. ε∞ is from our DFT code, by perturbation theory on a 3×3×3 mesh, with the cells as VASP had relaxed them. The ions' part of κ is VASP's, with Born charges from a finite field at one k-point. The spectrum is VASP's, of independent electrons on a 3×3×3 mesh, with the empty bands raised by HSE06's shift. Tauc's line is fitted where α is 30,000 to 200,000 per cm, and no gap is given where it ends well below the cells' lowest transitions. The index is at 633 nm, from our DFT code's ε∞, with that spectrum's dispersion.", "check_against_measurements": {"summary": "Against measurements on dense films and bulk glasses of oxides and oxynitrides, this method's mean error, and its root-mean-square error in a change, were: density 1% low and 5% (45 cases); Young's modulus 18% low and 21% (29 cases); index 1% high and 3% (34 cases); dielectric constant κ 3% low and 37% (76 cases); Tauc gap 13% low and 23% (31 cases, and 1 with no value). Over amorphous materials of all sorts, they were 1% high and 2% for 50 bond lengths, and 1% high and 13% for 53 coordination numbers. No formation energy or thermal conductivity was compared. Those cases had ε∞ from VASP's finite field at one k-point, so the index and κ with our DFT code's ε∞ haven't been compared with measurements.", "properties": {"density": {"bar": "met", "least_change_taken_as_resolved": "12%"}, "Young's modulus": {"bar": "missed, with an error in a change of 21% (23% among films), against a bar of 11% and 64% for predicting no change", "least_change_taken_as_resolved": "26%"}, "refractive index": {"bar": "missed, with an error in a change of 4.1% among films, against a bar of 3.5% and 19% for predicting no change", "least_change_taken_as_resolved": "7%"}, "dielectric constant κ": {"bar": "missed, with an error in a change of 37% (45% among films), against a bar of 15% and 90% for predicting no change", "least_change_taken_as_resolved": "57%"}, "mean bond length": {"bar": "missed, with an error in a change of 2.7% among films, against a bar of 2% and 22% for predicting no change", "least_change_taken_as_resolved": "4%"}, "mean coordination number": {"bar": "missed, with an error in a change of 13% (15% among films), against a bar of 10% and 69% for predicting no change", "least_change_taken_as_resolved": "17%"}}}, "atoms_in_the_cell": {"O": 60, "Sn": 19, "Zn": 22}, "density_g_per_cm3": 6.262, "youngs_modulus_gpa": 120.293, "mean_coordination": 5.195, "mean_bond_length_angstrom": 2.04, "formation_energy_ev_per_atom": -1.69, "static_dielectric_constant": 14.321, "refractive_index": 2.119, "bulk_modulus_gpa": 124.945, "shear_modulus_gpa": 44.901, "electronic_dielectric_constant": 4.262, "hse06_gap_between_levels_at_gamma_ev": 2.348, "failures": [], "structure_from_the_learned_potential": {"cubic_cell_side_angstrom": 10.784, "positions_angstrom": {"O": [[9.584, 3.234, 9.903], [2.319, 5.923, 7.701], [4.344, 5.582, 5.875], [0.931, 0.738, 6.21], [6.36, 4.084, 6.143], [4.354, 3.764, 9.614], [9.308, 9.051, 10.738], [0.498, 1.515, 3.421], [0.301, 9.16, 4.671], [9.76, 1.065, 8.035], [2.019, 8.495, 7.44], [1.715, 6.516, 4.745], [6.697, 10.119, 5.451], [1.32, 10.51, 9.528], [1.172, 9.773, 2.171], [1.249, 7.894, 10.468], [10.161, 0.626, 0.83], [8.937, 2.804, 1.749], [8.65, 2.444, 5.006], [3.565, 0.704, 4.422], [1.105, 4.296, 2.348], [7.758, 6.295, 6.474], [7.57, 5.003, 3.627], [5.443, 6.113, 8.642], [0.496, 5.608, 9.902], [6.728, 9.507, 0.809], [9.895, 5.326, 4.747], [10.106, 8.693, 7.659], [8.146, 6.025, 10.046], [7.798, 0.367, 9.739], [3.962, 3.04, 6.755], [8.956, 3.663, 7.389], [3.989, 10.677, 7.134], [7.189, 8.384, 8.947], [2.852, 5.152, 0.488], [6.526, 4.322, 1.284], [4.084, 2.364, 1.572], [6.717, 1.553, 7.328], [5.492, 6.916, 0.713], [0.124, 7.223, 2.458], [8.659, 7.886, 4.418], [9.678, 5.364, 1.399], [10.327, 6.107, 7.496], [4.209, 8.975, 9.824], [7.03, 3.262, 9.797], [2.674, 7.327, 1.966], [1.328, 2.31, 0.188], [2.911, 3.364, 4.157], [7.747, 7.27, 2.023], [5.917, 7.429, 3.92], [8.529, 10.362, 2.888], [5.334, 9.987, 3.274], [0.89, 3.34, 5.765], [1.28, 3.214, 8.494], [3.124, 8.661, 4.784], [4.86, 8.124, 6.563], [5.932, 2.278, 4.094], [6.647, 1.464, 1.422], [4.634, 4.898, 3.195], [4.861, 1.089, 9.686]], "Sn": [[8.338, 4.285, 0.352], [8.254, 4.399, 5.572], [0.458, 9.671, 0.339], [4.587, 9.944, 5.322], [0.135, 2.497, 1.713], [1.632, 8.195, 3.487], [7.574, 7.812, 0.093], [5.435, 2.573, 0.128], [6.068, 6.006, 2.486], [3.037, 7.1, 6.162], [10.455, 4.404, 8.52], [8.117, 2.065, 8.607], [8.172, 0.2, 0.973], [4.755, 3.77, 4.906], [0.847, 7.233, 8.558], [7.131, 9.085, 3.695], [1.95, 1.748, 4.855], [9.213, 6.351, 3.147], [1.08, 6.066, 1.048]], "Zn": [[0.549, 1.477, 9.269], [7.097, 1.289, 5.462], [2.46, 3.584, 10.117], [10.159, 1.96, 6.228], [10.451, 10.474, 3.408], [3.81, 8.078, 0.69], [9.374, 7.479, 6.201], [6.006, 6.702, 5.71], [4.818, 1.511, 7.759], [2.279, 4.035, 7.023], [4.579, 5.604, 10.325], [7.364, 2.895, 2.912], [5.257, 8.076, 8.433], [1.004, 4.746, 4.384], [4.85, 1.056, 2.834], [7.401, 6.314, 8.322], [3.175, 3.98, 2.203], [5.726, 10.281, 10.125], [8.857, 9.738, 8.742], [2.938, 9.958, 8.593], [5.062, 4.463, 7.713], [0.656, 9.673, 6.499]]}}, "structure_relaxed_by_dft": {"cubic_cell_side_angstrom": 10.726, "positions_angstrom": {"O": [[9.421, 3.102, 9.961], [2.329, 5.913, 7.731], [4.416, 5.642, 5.843], [0.548, 0.535, 5.576], [6.33, 4.015, 6.177], [4.238, 3.78, 9.432], [9.645, 8.592, 10.404], [0.382, 1.731, 3.237], [0.1, 8.775, 4.837], [9.734, 0.996, 8.016], [2.116, 8.509, 7.522], [1.744, 6.457, 4.805], [6.593, 10.019, 5.294], [1.427, 10.555, 9.595], [0.98, 9.705, 2.369], [1.583, 7.932, 10.449], [10.095, 0.533, 0.631], [8.507, 2.407, 1.658], [8.568, 2.493, 5.006], [3.438, 0.706, 4.276], [1.229, 4.505, 2.358], [7.797, 6.392, 6.312], [7.493, 4.865, 3.632], [5.556, 6.12, 8.602], [0.497, 5.687, 10.022], [7.316, 9.218, 1.27], [9.875, 5.307, 4.757], [10.16, 8.662, 7.589], [8.352, 5.746, 9.806], [7.762, 0.226, 9.763], [3.869, 3.098, 6.687], [8.864, 3.638, 7.437], [3.83, 10.713, 6.96], [7.285, 8.285, 8.945], [3.042, 5.194, 0.476], [6.166, 4.304, 1.059], [3.904, 2.321, 1.508], [6.684, 1.376, 7.282], [5.532, 7.0, 0.717], [0.094, 7.076, 2.316], [8.547, 7.821, 4.012], [9.569, 4.635, 1.604], [10.281, 6.096, 7.533], [4.428, 9.064, 9.883], [6.861, 3.066, 9.709], [2.756, 7.43, 2.088], [1.246, 2.514, 0.284], [2.862, 3.409, 4.143], [7.858, 6.487, 1.611], [5.922, 7.415, 3.738], [8.43, 10.69, 3.15], [5.164, 9.888, 3.135], [0.864, 3.232, 5.765], [1.07, 3.297, 8.511], [2.977, 8.677, 4.846], [4.875, 8.155, 6.549], [5.85, 2.226, 4.052], [6.186, 0.996, 1.053], [4.587, 4.888, 3.201], [4.581, 1.033, 9.45]], "Sn": [[8.031, 4.148, 0.348], [8.209, 4.445, 5.647], [0.551, 9.616, 0.414], [4.5, 9.924, 5.217], [10.69, 2.885, 1.689], [1.516, 8.099, 3.562], [7.849, 7.694, 0.047], [5.156, 2.492, 10.723], [6.006, 5.932, 2.405], [3.06, 7.101, 6.225], [10.19, 4.52, 8.729], [8.052, 1.943, 8.568], [8.157, 0.412, 1.136], [4.725, 3.78, 4.896], [0.843, 7.284, 8.577], [7.057, 9.129, 3.452], [1.843, 1.773, 4.657], [9.192, 6.138, 3.067], [1.42, 6.204, 1.045]], "Zn": [[0.446, 1.521, 9.459], [7.06, 1.198, 5.408], [2.35, 3.74, 10.002], [10.092, 1.99, 6.278], [10.331, 10.505, 3.719], [3.97, 8.196, 0.832], [9.531, 7.526, 5.888], [6.022, 6.825, 5.584], [4.753, 1.572, 7.573], [2.151, 4.026, 7.068], [4.759, 5.565, 10.292], [7.528, 2.836, 3.26], [5.302, 8.079, 8.441], [1.09, 4.708, 4.409], [4.759, 1.042, 2.722], [7.475, 6.359, 8.178], [3.165, 3.951, 2.186], [5.83, 10.407, 10.159], [8.971, 9.684, 8.707], [3.122, 10.138, 8.724], [5.001, 4.532, 7.651], [0.822, 9.624, 6.507]]}}, "run_times": ["r²SCAN response to a field in our DFT code, 4 runs (98 to 101 atoms): 26 to 32 s each on one H100."]}